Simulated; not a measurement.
{"formula": "TiV2Co9", "space_group": "P4/mmm", "property": "Bader charges", "method": {"name": "r²SCAN, with Bader's analysis of the density", "program": "our DFT code", "known_error": "In our tests on over 100 crystals, our DFT code's and VASP's mean charges of an element differed by 0.01 e in the median, and by about 0.3 e at most, in perchlorates, where our DFT code's match a calculation with all the electrons."}, "notes": ["Sites are numbered by element in the order of the structure's list, and are given only where an element's atoms differ by 0.05 e or more.", "A Bader charge is not an oxidation state: in a salt it's usually smaller, and in an alloy it also counts how the atoms share the space.", "Our own script averages the atoms' charges, and gives any maximum of the density on a bond between two like atoms of a non-metal or metalloid to those atoms.", "Electrons between the atoms, as in an electride, count as an atom's unless the density has a maximum there.", "The remaining notes are on the crystal's structure and ground state.", "r²SCAN puts the magnetic metals Cr, Fe and Co too low in energy beside many of their compounds, so one that has been made can seem unstable, most of all where that element is among its competing phases.", "r²SCAN can give a metal moments that are too large, or that the real one lacks, and can choose the wrong order."], "structure": {"cell": {"a": 3.539, "c": 10.618}, "sites": [["Ti", "1a", 0, 0, 0], ["V", "2g", 0, 0, 0.3329], ["Co", "1c", 0.5, 0.5, 0], ["Co", "2e", 0, 0.5, 0.5], ["Co", "2h", 0.5, 0.5, 0.3361], ["Co", "4i", 0, 0.5, 0.1739]], "relaxed_in": "r²SCAN", "starting_structure": "a calculated one from the Alexandria database"}, "values": {"mean_charges_e": {"Ti": 1.4, "V": 1.08, "Co": -0.4}, "charges_of_unlike_sites_e": {"Co1": -0.47, "Co2": -0.36, "Co3": -0.35, "Co4": -0.42}, "mean_basin_volumes_Å3": {"Ti": 8.8, "V": 9.0, "Co": 11.8}}, "ground_state": {"method": "r²SCAN", "program": "our DFT code", "energy_above_hull_meV_per_atom": 39, "magnetic_order": "ferrimagnetic"}, "run_times": {"this_property": ["Our DFT code, r²SCAN single point with Bader charges (12 atoms, 726 k-points, spin-polarised): 28 s on 16 vCPUs (AMD EPYC)."]}}